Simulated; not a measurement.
{"formula": "BaMg(CO3)2", "space_group": "R-3c", "property": "doping limits", "method": {"name": "r²SCAN supercells of the charged native defects, at one k-point, corrected for their size, and set against HSE06's band edges", "program": "VASP 6.6.1, with our DFT code for the band edges and the permittivity, and pydefect 0.10.1 for the correction", "known_error": "Where two crystals' limits differed by 0.75 eV or more, the one with the lower value had reached the higher measured carrier density in 26 of 26 p-type pairs, mostly against three oxides, and 36 of 47 n-type ones, and in wide gaps the limits can be too hopeful by 0.7 eV or more."}, "notes": ["A limit is the Fermi level at which the first of these native defects costs nothing, and says nothing of whether a dopant dissolves or is shallow.", "The remaining notes are on the crystal's structure and ground state.", "The gap in r²SCAN is typically 20 to 30% too narrow, by our tests."], "caution": "Some of these results are doubtful; see the notes after them.", "values": {"host_band_gap_eV": 6.28, "p_type_limit_above_valence_band_eV": 0.8, "n_type_limit_below_conduction_band_eV": 2.01, "growth_for_these_limits": "the best for each doping", "are_only_lower_bounds": true}, "structure": {"cell": {"a": 5.025, "c": 33.491}, "sites": [["Ba", "6a", 0, 0, 0.25], ["Mg", "6b", 0, 0, 0], ["C", "12c", 0, 0, 0.1306], ["O", "36f", 0.0418, 0.482, 0.2962]], "relaxed_in": "r²SCAN", "starting_structure": "a calculated one from the Materials Project"}, "ground_state": {"method": "r²SCAN", "program": "our DFT code", "energy_above_hull_meV_per_atom": 1, "magnetic_order": "none"}, "notes_on_the_results": {"notes": ["The limits are from vacancies of Ba, Mg, C and O; the vacancy of a whole CO₃ ion; interstitial Ba, Mg, C and O; the antisites O on Ba, O on Mg, O on C, Ba on O, Mg on O and C on O. Net charges are in brackets, with any spin. With its electrons paired, each is taken at its usual charges, or, if it has none, at growing charges of both signs, up to one that is too great for it, and beyond 4 only as far as its ions' full charges lead. Unpaired electrons are tried where one of those states has a level for them. A listed state needn't be the defect's stable one anywhere in the gap, and at a high charge may include carriers that the host traps beside it. No molecular ion was calculated as an interstitial. The supercell has 80 atoms, and its images lie 10.0 Å apart. There, at one mean-value k-point, away from Γ, VASP relaxed 78 defect structures with PBEsol, and then, with r²SCAN, each defect's best at each charge that it held. A relaxation stops, often at its first step in the second functional, once it is predicted to gain under 4 meV more in the first or 8 meV in the second, and that gain is counted. One that runs out of steps may have up to 50 meV left. The size correction (after Kumagai and Oba) uses a static permittivity of 8.6 to 13.8 by axis.", "Aligned by the mean electrostatic potential, HSE06's valence-band top lies 0.90 eV below r²SCAN's, and its conduction-band bottom 0.44 eV above r²SCAN's, whose gap is 4.94 eV with the supercell's settings. The chemical potentials are bounded by the crystal's competing phases, calculated in our DFT code with r²SCAN at 0 K, and by O₂ at 1000 K and 1 bar, with free energies from CODATA and the NIST-JANAF tables. Any lower form of its own formula is ignored.", "p-type limit: 0.80 eV, counted from the valence-band top into the gap. With the Fermi level there, the O vacancy (2+) costs nothing. This is in the growth that favours p-type doping most, with chemical potentials, counted from the elements at 0 K, of −7.06 eV for Ba, −5.86 eV for Mg, −1.89 eV for C and −1.10 eV for O, in equilibrium with O₂ gas at 1000 K and 1 bar, solid BaCO₃ from the Materials Project, solid MgCO₃ from the Materials Project and solid CO₂ from the Materials Project.", "In that growth, with the Fermi level at the valence-band top, the formation energies, in the order in which the donors would pin it, are −1.60 eV for the O vacancy (2+), −1.28 eV for the CO₃ vacancy (2+), 0.39 eV for interstitial Mg (2+), 2.09 eV for C on O (3+, spin 1/2), 2.78 eV for interstitial Ba (2+), 3.22 eV for C on O (2+), 1.94 eV for the O vacancy (+, spin 1/2), 6.35 eV for O on Mg (2+), 3.25 eV for the CO₃ vacancy (+, spin 1/2), 4.14 eV for interstitial Mg (+, spin 1/2), 5.08 eV for O on Mg (+, spin 1/2), 7.20 eV for interstitial Ba (+, spin 1/2) and 7.66 eV for C on O (+, spin 1/2). Where a defect costs more at a greater charge, by these energies it never takes that charge with the Fermi level in the gap. For interstitial C (4+), Ba on O (2+), Ba on O (4+), Mg on O (2+), Mg on O (4+) and C on O (4+) there is only a rough estimate from PBEsol, by which each would pin the Fermi level later. Around the O vacancy (2+), one C atom nearby moves 1.1 Å away from the site, and then has 3 O at 1.24 to 1.44 Å.", "n-type limit: 2.01 eV, counted from the conduction-band bottom into the gap. With the Fermi level there, the Ba vacancy (2−) costs nothing. This is in the growth that favours n-type doping most, with chemical potentials, counted from the elements at 0 K, of −4.59 eV for Ba, −3.39 eV for Mg, 0.00 eV for C and −2.55 eV for O, in equilibrium with elemental C, solid BaCO₃ from the Materials Project, solid MgCO₃ from the Materials Project and solid MgO from the Materials Project.", "In that growth, with the Fermi level at the conduction-band bottom, the formation energies, in the order in which the acceptors would pin it, are −4.03 eV for the Ba vacancy (2−), −3.89 eV for the Mg vacancy (2−), −3.06 eV for interstitial O (2−), −4.91 eV for O on Mg (4−), −3.18 eV for interstitial O (3−, spin 1/2), −2.82 eV for O on Ba (3−, spin 1/2), −2.52 eV for O on Mg (3−, spin 1/2), −1.79 eV for the C vacancy (4−), −0.97 eV for the C vacancy (3−, spin 1/2), 1.06 eV for C on O (4−), 0.91 eV for C on O (3−, spin 1/2), 0.74 eV for O on Ba (2−), 0.91 eV for O on Mg (2−), 0.95 eV for C on O (2−), 0.61 eV for interstitial O (−, spin 1/2), 2.58 eV for O on C (3−, spin 1/2), 1.00 eV for the Mg vacancy (−, spin 1/2), 3.00 eV for O on C (2−), 1.58 eV for the Ba vacancy (−, spin 1/2), 1.77 eV for C on O (−, spin 1/2), 6.99 eV for Mg on O (2−), 5.51 eV for O on Ba (−, spin 1/2), 5.76 eV for O on Mg (−, spin 1/2), 5.93 eV for O on C (−, spin 1/2) and 7.30 eV for Mg on O (−, spin 1/2). Where a defect costs more at a greater charge, by these energies it never takes that charge with the Fermi level in the gap. For O on Ba (4−) and O on C (4−) there is only a rough estimate from PBEsol, by which each would pin the Fermi level later. Around the Ba vacancy (2−), its 12 nearest O (at first 2.79 to 3.12 Å away) move about 0.15 Å outwards, and its 6 nearest C (at first 3.30 Å away) move about 0.05 Å outwards.", "HSE06 often falls short in a gap this wide. DD-RSH-CAM, a hybrid whose exact exchange follows the crystal's screening in r²SCAN, puts the band edges 9.1 eV apart, by our DFT code and without spin–orbit coupling. In oxides that is often 0.5 eV or more too wide. With its edges in place of HSE06's, the same defects would give a p-type limit of 2.70 eV and an n-type limit of 2.90 eV. That can't be trusted across so large a difference, but the limits from HSE06 are probably too hopeful.", "O on Ba (2+), O on Ba (+), O on Mg (4+), O on Mg (3+), O on C (2+), O on C (+) and C on O (6+) are left out, since each doesn't hold that charge here, and takes electrons from the valence band or from distant atoms. O on C (6−), Ba on O (2−) and Mg on O (4−) are left out, since each doesn't hold that charge here, and gives electrons to the conduction band or to distant atoms. Whether a defect holds a charge was tested only in PBEsol or r²SCAN, so a state that is left out might be held with the Fermi level between r²SCAN's band edge and HSE06's. The p-type limit lies beyond r²SCAN's own band edge, so such a state could pin the Fermi level sooner. One of the runs for each of C on O (6+) and O on Ba (4−) gave no usable energy, so a cheaper form may have been missed. A hole or an electron in a wide orbital that is made of a band's own states is taken to move with that band's edge from r²SCAN to HSE06. The formation energies above include that change, which is 1.80 eV for O on Mg (2+) and 0.90 eV for the Ba vacancy (−, spin 1/2).", "A self-trapped hole in the perfect crystal, which isn't counted here, costs nothing with the Fermi level 0.89 eV above the valence-band top, so by this method it pins the Fermi level there first."]}, "run_times": {"this_property": ["Our DFT code, r²SCAN single point (20 atoms, 49 k-points): 8 s on 4 vCPUs (AMD EPYC).", "Our DFT code, HSE06 single point (20 atoms, 25 k-points): 23 s on 16 vCPUs (AMD EPYC).", "Our DFT code, r²SCAN single point with band energies (20 atoms, 100 k-points, bands at 4 k-points): 11 s on 4 vCPUs (AMD EPYC).", "Our DFT code, r²SCAN DFPT Γ-point phonons, permittivity and Born charges with their ground state (20 atoms, 49 k-points, further k-points of its own for the field's response): 29 s on 16 vCPUs (AMD EPYC).", "pydefect, finite-size charge corrections, 116 runs: 2 to 4 s each on 4 vCPUs, summing to 4.5 min.", "Our DFT code, r²SCAN DFPT permittivity and Born charges with their ground state (20 atoms, 49 k-points, further k-points of its own for the field's response): 14 s on 16 vCPUs (AMD EPYC).", "Our DFT code, RPA@r²SCAN dielectric matrix at one q-point with its ground state (20 atoms, 4 k-points, 1,018 empty bands, 150 eV screening cutoff): 15 s on 16 vCPUs (AMD EPYC).", "Our DFT code, DD-RSH-CAM single point (20 atoms, 25 k-points): 30 s on 16 vCPUs (AMD EPYC).", "Its runs, timed or not, include those on the perfect crystal, and any on an element, but not those behind its hull of competing phases."]}}